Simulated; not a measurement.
{"material": "amorphous Ta₀.₈Ba₀.₂O₂.₂ on SiGe₃", "family": "amorphous insulators on silicon, germanium and other cubic channels", "design": {"channel": "SiGe3", "host": "Ta", "guest": "Ba", "share": 0.2, "nitrogen": 0}, "what": "one cell of amorphous Ta₀.₈Ba₀.₂O₂.₂", "formula": "Ba6Ta24O66", "method": "Quenched from the melt with the learned potential PET-MAD, which also gave the vibrations, and relaxed with its cell in r²SCAN (our DFT code). The gap with vibrations is from one snapshot, so its difference from the gap at rest is noisy. A gap is at Γ. It passes over one filled level for every 20 anions, and up to as many empty ones that are spread over fewer than ten atoms. The optical permittivity is from r²SCAN in VASP.", "check_against_measurements": {"summary": "This method failed its check, against internal photoemission from one group on 12 channels and photoemission from seven groups on silicon. Between channels, a change in the insulator's conduction edge over the channel's valence edge was 0.68 eV off (root mean square), where 0.5 was allowed and predicting no change gives 0.70. A change of insulator was 0.69 eV off for electrons, against 0.64, and 0.87 for holes, against 0.92. Without silica, both were about twice as far off as predicting no change. Against internal photoemission, the conduction edges of insulators other than silica lay 0.5 eV too low on silicon, on average, and 0.5 eV too high on germanium. Barriers for holes were 0.7 eV too high on average, and Al₂O₃'s and HfO₂'s on silicon 0.9 to 2.3 eV too high. Nine of the alloy channels weren't compared, SiGe among them. The channel's gap, which the barrier for electrons subtracts, is unchecked, as are the density, the permittivity and the bonds.", "properties": {}}, "caveats": ["By our own rule, a cell is partly crystallised if its cations' strongest Bragg peak is over half a perfect crystal's. Glassy ones have 0.15 to 0.4 of it, and some lie between.", "The hybrid's gaps of these glasses can miss those of real films by about 2 eV either way. Silica's is 9.9 eV against a measured 8.9 (Afanas'ev and Stesmans, 2000)."], "quench_ps": 13.8, "partly_crystallised": false, "density_g_cm3": 6.358, "optical_permittivity_zz": 3.369, "gap_ev": {"r2scan": 4.104, "hse06": 5.171, "dielectric_dependent_pbe0": 6.378, "dielectric_dependent_pbe0_with_vibrations": 5.957}, "cations": {"Ba": {"anions_around": 5.667, "median_bond_angstrom": 2.729}, "Ta": {"anions_around": 5.458, "median_bond_angstrom": 1.962}}, "largest_force_left_ev_angstrom": 0.152, "structure_from_learned_potential": {"lattice_angstrom": [[11.793, 0.0, 0.0], [0.0, 11.793, 0.0], [0.0, 0.0, 11.793]], "sites_fractional": [["Ta", 0.0108, 0.5091, 0.7012], ["Ta", 0.6031, 0.0144, 0.9858], ["O", 0.7614, 0.4326, 0.4493], ["Ba", 0.2967, 0.8982, 0.189], ["O", 0.1054, 0.7947, 0.1456], ["O", 0.5448, 0.1618, 0.683], ["O", 0.5893, 0.7279, 0.0028], ["Ta", 0.6307, 0.5147, 0.4948], ["O", 0.6502, 0.1348, 0.8946], ["O", 0.6985, 0.6014, 0.1778], ["O", 0.4414, 0.2042, 0.9145], ["O", 0.959, 0.4071, 0.5838], ["Ta", 0.0804, 0.9096, 0.4892], ["O", 0.9746, 0.0142, 0.2391], ["O", 0.8432, 0.027, 0.7651], ["O", 0.4706, 0.3835, 0.7674], ["O", 0.2999, 0.5737, 0.1865], ["O", 0.0349, 0.0752, 0.4523], ["O", 0.7988, 0.1336, 0.1251], ["O", 0.346, 0.4178, 0.3636], ["Ba", 0.128, 0.4191, 0.223], ["O", 0.1706, 0.245, 0.5892], ["Ta", 0.4176, 0.1958, 0.0769], ["O", 0.4906, 0.5956, 0.4375], ["Ta", 0.5644, 0.2483, 0.8047], ["O", 0.5852, 0.1835, 0.3727], ["Ta", 0.8497, 0.9174, 0.8649], ["O", 0.6283, 0.3716, 0.9746], ["O", 0.8655, 0.2779, 0.9366], ["O", 0.3346, 0.3417, 0.0481], ["Ba", 0.2369, 0.266, 0.8026], ["Ta", 0.9654, 0.767, 0.6738], ["Ta", 0.8742, 0.3234, 0.4806], ["Ta", 0.479, 0.5464, 0.7582], ["O", 0.8556, 0.8096, 0.1901], ["O", 0.7031, 0.3321, 0.7721], ["O", 0.4132, 0.7396, 0.3129], ["Ta", 0.9974, 0.7441, 0.243], ["O", 0.6999, 0.9243, 0.0872], ["O", 0.2312, 0.625, 0.4187], ["O", 0.625, 0.8078, 0.2475], ["Ta", 0.201, 0.1372, 0.4913], ["Ta", 0.6538, 0.4534, 0.112], ["Ta", 0.8294, 0.981, 0.1774], ["O", 0.193, 0.5126, 0.0089], ["O", 0.6739, 0.9032, 0.874], ["O", 0.0753, 0.1676, 0.9255], ["Ta", 0.6928, 0.1797, 0.2572], ["O", 0.1708, 0.1768, 0.3201], ["O", 0.2019, 0.9105, 0.3881], ["O", 0.6107, 0.5306, 0.6456], ["O", 0.1994, 0.0082, 0.5829], ["O", 0.6764, 0.3383, 0.2175], ["Ta", 0.3453, 0.5, 0.0413], ["Ta", 0.5646, 0.7489, 0.3816], ["O", 0.0631, 0.6536, 0.7606], ["O", 0.8046, 0.7488, 0.9806], ["O", 0.5006, 0.4962, 0.1253], ["O", 0.4587, 0.9741, 0.9878], ["O", 0.0107, 0.2255, 0.1504], ["O", 0.5409, 0.7091, 0.7682], ["Ba", 0.0195, 0.645, 0.9696], ["O", 0.5437, 0.8551, 0.4885], ["Ta", 0.7774, 0.4132, 0.8894], ["Ta", 0.0139, 0.1633, 0.3073], ["O", 0.9116, 0.4815, 0.8241], ["O", 0.6885, 0.6571, 0.4373], ["O", 0.9872, 0.8453, 0.8267], ["O", 0.9964, 0.5929, 0.2178], ["O", 0.9274, 0.8909, 0.5742], ["O", 0.4125, 0.5595, 0.9093], ["O", 0.8038, 0.4736, 0.0402], ["O", 0.1172, 0.8006, 0.6038], ["O", 0.304, 0.1027, 0.1056], ["O", 0.3589, 0.1778, 0.4607], ["Ta", 0.3504, 0.5826, 0.3398], ["Ba", 0.3324, 0.7796, 0.5801], ["Ba", 0.7093, 0.0297, 0.586], ["O", 0.1392, 0.4388, 0.7405], ["O", 0.924, 0.6322, 0.6052], ["O", 0.9044, 0.0018, 0.0012], ["O", 0.8213, 0.211, 0.5653], ["O", 0.6956, 0.5645, 0.8567], ["O", 0.3661, 0.5827, 0.6676], ["O", 0.8335, 0.2108, 0.3355], ["Ta", 0.4448, 0.2848, 0.3823], ["Ta", 0.6745, 0.7227, 0.8529], ["O", 0.5732, 0.1267, 0.1226], ["Ta", 0.9503, 0.168, 0.0086], ["O", 0.5409, 0.3825, 0.4665], ["Ta", 0.6998, 0.7456, 0.1129], ["O", 0.0079, 0.3108, 0.3808], ["O", 0.4346, 0.2638, 0.2274], ["O", 0.7357, 0.016, 0.2976], ["O", 0.0134, 0.7921, 0.3908], ["O", 0.7993, 0.7763, 0.7547]]}, "structure_after_r2scan": {"lattice_angstrom": [[11.679, -0.107, -0.268], [-0.107, 11.754, 0.315], [-0.268, 0.315, 11.854]], "sites_fractional": [["Ta", 0.0461, 0.5199, 0.7431], ["Ta", 0.5928, 0.0102, 0.9725], ["O", 0.7845, 0.4477, 0.5014], ["Ba", 0.3484, 0.8725, 0.1346], ["O", 0.1369, 0.8009, 0.164], ["O", 0.5459, 0.1775, 0.6751], ["O", 0.5861, 0.7118, 0.9899], ["Ta", 0.6384, 0.5149, 0.499], ["O", 0.6492, 0.1356, 0.8875], ["O", 0.6946, 0.5833, 0.1725], ["O", 0.4431, 0.1981, 0.9114], ["O", 0.0268, 0.4406, 0.602], ["Ta", 0.0656, 0.9006, 0.4891], ["O", 0.9629, 0.041, 0.2127], ["O", 0.8441, 0.0375, 0.7611], ["O", 0.4579, 0.3856, 0.7661], ["O", 0.3709, 0.6201, 0.1595], ["O", 0.032, 0.0642, 0.436], ["O", 0.7739, 0.1235, 0.1196], ["O", 0.3602, 0.4299, 0.3349], ["Ba", 0.1157, 0.4273, 0.2337], ["O", 0.1525, 0.2271, 0.5958], ["Ta", 0.4062, 0.1992, 0.0678], ["O", 0.5075, 0.5895, 0.4088], ["Ta", 0.5644, 0.2566, 0.7985], ["O", 0.5698, 0.1648, 0.3644], ["Ta", 0.84, 0.9233, 0.8621], ["O", 0.635, 0.3637, 0.9641], ["O", 0.8606, 0.2658, 0.9388], ["O", 0.3204, 0.3424, 0.0241], ["Ba", 0.2182, 0.2381, 0.8176], ["Ta", 0.9744, 0.7718, 0.6993], ["Ta", 0.9163, 0.3587, 0.5205], ["Ta", 0.4549, 0.5488, 0.7425], ["O", 0.8384, 0.7994, 0.1822], ["O", 0.7042, 0.3416, 0.7659], ["O", 0.4019, 0.7541, 0.3494], ["Ta", 0.0891, 0.7356, 0.2964], ["O", 0.6802, 0.9163, 0.0827], ["O", 0.2077, 0.6125, 0.3414], ["O", 0.5978, 0.7847, 0.2328], ["Ta", 0.1945, 0.149, 0.482], ["Ta", 0.6587, 0.4358, 0.1054], ["Ta", 0.8227, 0.9574, 0.175], ["O", 0.1954, 0.5336, 0.0521], ["O", 0.6666, 0.9068, 0.8667], ["O", 0.0685, 0.1552, 0.9632], ["Ta", 0.6771, 0.1501, 0.247], ["O", 0.1432, 0.2143, 0.334], ["O", 0.1844, 0.8188, 0.4153], ["O", 0.586, 0.5274, 0.6381], ["O", 0.2129, 0.9971, 0.5385], ["O", 0.6742, 0.3157, 0.2126], ["Ta", 0.3463, 0.5027, 0.0303], ["Ta", 0.5705, 0.7552, 0.387], ["O", 0.0829, 0.6652, 0.7988], ["O", 0.7952, 0.7473, 0.9786], ["O", 0.5014, 0.4661, 0.1015], ["O", 0.4521, 0.9514, 0.9559], ["O", 0.9809, 0.2524, 0.1617], ["O", 0.5339, 0.6989, 0.76], ["Ba", 0.0094, 0.6701, 0.0146], ["O", 0.5613, 0.8665, 0.485], ["Ta", 0.7865, 0.409, 0.8899], ["Ta", 0.9775, 0.1741, 0.3105], ["O", 0.9331, 0.4673, 0.8403], ["O", 0.6952, 0.6654, 0.453], ["O", 0.9837, 0.8509, 0.8442], ["O", 0.0039, 0.6164, 0.2408], ["O", 0.9302, 0.8895, 0.5813], ["O", 0.3848, 0.5652, 0.89], ["O", 0.8101, 0.4642, 0.0414], ["O", 0.1168, 0.8031, 0.6213], ["O", 0.3005, 0.0911, 0.0839], ["O", 0.3511, 0.2027, 0.4602], ["Ta", 0.3612, 0.5936, 0.3136], ["Ba", 0.3456, 0.8122, 0.579], ["Ba", 0.7202, 0.0639, 0.5737], ["O", 0.1694, 0.4408, 0.7966], ["O", 0.9293, 0.633, 0.6487], ["O", 0.884, 0.9941, 0.0069], ["O", 0.8737, 0.2279, 0.5874], ["O", 0.7159, 0.5655, 0.8473], ["O", 0.3479, 0.5921, 0.6394], ["O", 0.8171, 0.1747, 0.3427], ["Ta", 0.4528, 0.2859, 0.3696], ["Ta", 0.6741, 0.7166, 0.8491], ["O", 0.5514, 0.1097, 0.1171], ["Ta", 0.938, 0.1604, 0.0334], ["O", 0.5642, 0.3789, 0.4431], ["Ta", 0.6936, 0.7336, 0.1123], ["O", 0.971, 0.329, 0.3791], ["O", 0.4211, 0.2595, 0.2184], ["O", 0.722, 0.9891, 0.2893], ["O", 0.9794, 0.8318, 0.3669], ["O", 0.7952, 0.7887, 0.7565]]}, "run_times": ["r²SCAN and HSE06 on the channel's crystal in our DFT code (8 atoms): 227 s on 16 vCPUs (AMD EPYC).", "melt, quench and vibrations of the glass with PET-MAD, 6 runs (96 atoms): 2,279 to 2,693 s each on 4 vCPUs (AMD EPYC).", "r²SCAN relaxation of the glass in our DFT code, 6 runs (96 atoms): 522 to 779 s each on 16 vCPUs (AMD EPYC, Intel Xeon).", "levels of the glass in our DFT code, once with HSE06 and twice with dielectric-dependent PBE0, 6 runs (96 atoms): 203 to 395 s each on 16 vCPUs (AMD EPYC).", "melt and quench of the insulator on the channel with PET-MAD, 10 runs (216 atoms): 884 to 1,114 s each on 16 vCPUs (AMD EPYC, Intel Xeon).", "r²SCAN relaxation of the stack in our DFT code, 10 runs (216 atoms): 244 to 670 s each on 16 vCPUs (AMD EPYC, Intel Xeon)."]}